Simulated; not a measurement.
{"formula": "MnFe2InC", "space_group": "C2/m", "property": "magnetic ground state among collinear orders", "method": {"name": "r²SCAN", "program": "dft", "known_error": "On metals of V to Ni other than oxides and halides in our tests, it told rightly whether a magnet has a net moment or is an antiferromagnet in 82 of 96, made strong magnets' net moments 14% too large on average, and gave moments to 13 of 22 that have no magnetic order. Its competing phases and elements may have used any of our builds. Put on one zero, their energies agreed within 0.13 meV per atom in nine of ten, but about one magnetic run in fifty ended in another state."}, "notes": ["The moments are spins alone, and a site's is that within a sphere whose radius is about 0.4 of its atom's shortest bond.", "r²SCAN puts the magnetic metals Cr, Fe and Co too low in energy beside many of their compounds, so one that has been made can seem unstable, most of all where that element is among its competing phases.", "Plain r²SCAN's moments in the antiferromagnetic metals that we tested were about right where the measured ones are large, but 1 to 2 μB too high where those are about 2 μB or less. Plain r²SCAN also gives moments, small or large, to many metals that have no magnetic order."], "caution": "Some of these results are doubtful; see the notes after them.", "values": {"magnetic_order": "antiferromagnetic", "kind_of_order_is_decided_in_this_method": true, "net_moment_μB_per_formula_unit": 0.0, "site_moments_μB": {"Mn": [2.9, -2.9], "Fe": [2.45, -2.45]}, "list_of_orders": [{"order": "the ground state's order (spins opposed in half of the Fe–Fe pairs at 2.76 Å, half of the Fe–Mn pairs at 2.83 Å and all of the Mn–Mn pairs at 4.11 Å)", "energy_meV_per_magnetic_atom": -47}, {"order": "parallel spins", "energy_meV_per_magnetic_atom": 0}, {"order": "spins opposed in half of the Fe–Fe pairs at 2.76 Å, 1/4 of the Fe–Mn pairs at 2.83 Å and none of the Mn–Mn pairs at 4.11 Å", "energy_meV_per_magnetic_atom": 47}, {"order": "spins opposed in all of the Fe–Fe pairs at 2.76 Å, half of the Fe–Mn pairs at 2.83 Å and none of the Mn–Mn pairs at 4.11 Å", "energy_meV_per_magnetic_atom": 61}, {"order": "Fe opposed to Mn (spins opposed in none of the Fe–Fe pairs at 2.76 Å, all of the Fe–Mn pairs at 2.83 Å and none of the Mn–Mn pairs at 4.11 Å)", "energy_meV_per_magnetic_atom": 72}]}, "structure": {"cell": {"a": 5.741, "b": 5.453, "c": 4.045, "beta": 92.51}, "sites": [["Mn", "2a", 0, 0, 0], ["Fe", "4f", 0.25, 0.25, 0.5], ["In", "2b", 0, 0.5, 0], ["C", "2c", 0, 0, 0.5]], "relaxed_in": "r²SCAN", "starting_structure": "a calculated one from the Alexandria database"}, "ground_state": {"method": "r²SCAN", "program": "dft", "energy_above_hull_meV_per_atom": 68}, "notes_on_the_results": {"notes": ["By their coarse meshes of k-points, the list's energies can be several meV off.", "The crystal's relaxation began in space group P4/mmm with 5 atoms in the primitive cell, and didn't keep that symmetry.", "Spins are parallel out to 2.78 Å, and opposed in all of the Fe–Fe pairs at 2.87 Å and in all of the Fe–Mn pairs at 2.87 Å.", "This is the lowest state found from 14 collinear starts. The list's distances and energies, per Mn or Fe atom, are from rougher runs with fewer k-points, on the structure relaxed from parallel spins. With the two compared states relaxed and with the full k-points, this state lies 81 meV per Mn or Fe atom below parallel spins. The list leaves out further states, from +50 up."]}}